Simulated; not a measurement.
{"formula": "LaMnSbO", "space_group": "P4/nmm", "property": "magnetocrystalline anisotropy and orbital moments", "method": {"name": "r²SCAN with spin–orbit coupling, in the projected form, by second variation", "program": "dft", "known_error": "On insulators with first-row d³ or high-spin d⁵ ions in our tests, it missed the measured anisotropy by up to 0.35 meV per magnetic atom. On eight of those in the DFT code, second variation missed by up to 0.13 meV, which was half of that crystal's measured value, and gave the wrong sign for one with a tiny anisotropy. r²SCAN has no unique form for spins that can tilt. On 60 random magnets with small cells, in the DFT code but with older PAW data and coarser k-meshes, the spin–orbit part in its multicollinear form, which we trust less, differed from the projected form's by a median of 21%, and had the other sign for 6. In the projected form, second variation came within 10% of self-consistent runs for 56 of the 58 of those that had both."}, "notes": ["These values belong to the calculated collinear order, which may well not be the real one, and another order would have others.", "In the calculated order, spins are opposed in all of the Mn–Mn pairs at 3.00 Å and in none at 4.25 Å. The real crystal's pattern can be another.", "The anisotropy is for 0 K, and includes the dipolar energy. We haven't tested the orbital moments against measurements.", "The remaining notes are on the crystal's structure and ground state.", "r²SCAN can choose the wrong magnetic order, or give one to a crystal that really has none."], "caution": "Some of these results are doubtful; see the notes after them.", "values": {"anisotropy_constant_MJ_per_m3": 0.57, "anisotropy_energy_meV_per_magnetic_atom": 0.31, "easy_axis": "c", "direction_is_clear_of_the_known_error": false, "orbital_moments_μB": {"spins along c": {"Mn": 0.033}, "spins along a": {"Mn": 0.028}}}, "structure": {"origin_choice": 2, "cell": {"a": 4.246, "c": 9.612}, "sites": [["La", "2c", 0.25, 0.25, 0.3811], ["Mn", "2a", 0.75, 0.25, 0], ["Sb", "2c", 0.25, 0.25, 0.8221], ["O", "2b", 0.75, 0.25, 0.5]], "relaxed_in": "r²SCAN", "starting_structure": "a calculated one from the Materials Project"}, "measured": ["The measured direction of the moments is along c, at 1.5 K, by neutron diffraction, on a powder (Zhang et al., arXiv:1602.06993, 2016).", "A measured direction is that of the real order, which may not be the calculated one, and can change with temperature."], "ground_state": {"method": "r²SCAN", "program": "dft", "energy_above_hull_meV_per_atom": 0, "magnetic_order": "antiferromagnetic"}, "notes_on_the_results": {"notes": ["Spin–orbit coupling is added to the collinear state by second variation. In r²SCAN the spin moments within atomic spheres are Mn ±4.08 μB. Without spin–orbit coupling, and on a rough k-mesh, the gap is about 0.8 eV.", "The easy axis comes out as c. Spins at right angles to it, along a, cost 0.311 meV per magnetic atom more, so K = 0.57 MJ/m³, to within about 0.02 from the k-points and their smearing. In our tests on insulators semilocal functionals have missed by as much as this K, so which direction is easiest is in some doubt.", "In meV per magnetic atom, the energy along a less that along c is made of +0.243 from spin–orbit coupling in second variation and +0.068 from the dipolar fields between the atoms (without a sample's shape). Half the change in each element's spin–orbit energy is La −0.005, Mn +0.069, Sb +0.171, O +0.000. That splits what two elements cause together equally between them, and would add up to the first part if second order were exact.", "Orbital moments are means over a site's atoms, projected on orthogonalised (Löwdin) atomic orbitals, in second variation, and positive where parallel to the atom's spin.", "The dipolar part is summed over the spin density of the run without spin–orbit coupling. It leaves out each atom's field on itself, taking an atom to be all the points that lie nearest to it.", "In its projected form, r²SCAN sees the spin density only along the direction that is being tested, so a tilt of the spins away from that direction has no exchange field.", "The finest k-mesh has 1,176 points, with a smearing of 0.05 eV. The directions are compared by their free energies at that smearing. The PAW data and the cutoff, of 594 eV, are the defaults of the DFT code.", "The remaining notes are on the crystal's structure and ground state.", "Without a U, the gap in r²SCAN of a compound with moments on an open d shell can be several times too narrow."]}, "run_times": {"this_property": ["r²SCAN single point (8 atoms, 147 k-points, spin-polarised): 20 s on 4 vCPUs (Intel Xeon).", "NumPy and SciPy, dipolar sum over the spin density: 5 s on 4 vCPUs (Intel Xeon).", "r²SCAN single point with force-theorem magnetic anisotropy, continued from the converged state (8 atoms, 147 k-points, 1,176-point k-mesh for the non-self-consistent bands, spin-polarised): 3.0 min on 4 vCPUs (Intel Xeon).", "Together these used 14 vCPU-minutes."]}}